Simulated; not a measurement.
{"formula": "CuAl(SO4)2", "space_group": "C2/m", "property": "Seebeck coefficient against doping and temperature", "of": {"carriers": "holes"}, "method": {"name": "Boltzmann equation at a constant relaxation time, on r²SCAN's bands with spin–orbit coupling", "program": "Our DFT code and BoltzTraP2 26.3.1", "known_error": "In our only tests with gaps over 1 eV in r²SCAN, on three oxides and TiCoSb, whose gaps reach 2.2 eV, it fell short of all 14 measured coefficients, typically by a third."}, "notes": ["BoltzTraP2 interpolated the bands from 152 k-points that symmetry leaves distinct, and misses further points near the edges by about 1 meV.", "Each mass is that of one parabolic band with as many holes and the same conductivity or Seebeck coefficient.", "The values without an axis are for grains of all orientations side by side. In so low a symmetry the axes are the conductivity's principal ones, which are found anew at each doping and temperature.", "While one sign of carrier conducts, the coefficient depends on how the relaxation time changes with energy, and not on its length. The second set of values has scattering in proportion to the density of states, which in doped crystals missed measurements by more, nearly always falling short, and sometimes had the wrong sign.", "Doping only moves the Fermi level in the static crystal's bands, which is crude at 10²¹ per cm³. Phonon drag and polarons are left out, and whether the crystal can be so doped or so heated isn't calculated.", "The remaining notes are on the crystal's structure and ground state.", "r²SCAN binds monovalent Cu in oxides too weakly against divalent Cu and the metal, by about 0.1 eV for each Cu atom in our test against measurement. So it makes Cu₂O unstable against CuO and Cu, though the real one is stable.", "r²SCAN puts Cu's and Ag's filled d levels too high, so such a compound's gap is typically 0.8 to 1.5 eV too narrow, and can close."], "caution": "Some of these results are doubtful; see the notes after them.", "values": {"net_doping_per_cm3": [1e+18, 1e+19, 1e+20, 1e+21], "seebeck_coefficient_microvolt_per_K": {"300 K": [804, 606, 407, 205], "600 K": [818, 620, 421, 217], "900 K": [825, 626, 428, 224]}, "seebeck_coefficient_with_scattering_by_density_of_states_microvolt_per_K": {"300 K": [802, 604, 405, 206], "600 K": [821, 623, 424, 221], "900 K": [827, 629, 430, 227]}, "seebeck_coefficient_by_axis_microvolt_per_K": {"best conducting": {"300 K": [810, 612, 413, 210], "600 K": [819, 621, 422, 218], "900 K": [824, 625, 426, 223]}, "second": {"300 K": [770, 572, 373, 170], "600 K": [799, 601, 402, 199], "900 K": [819, 620, 422, 221]}, "third": {"300 K": [833, 634, 436, 235], "600 K": [839, 640, 441, 238], "900 K": [839, 641, 442, 237]}}, "conductivity_over_relaxation_time_1e18_per_ohm_m_s": {"300 K": [0.0013, 0.013, 0.13, 1.3], "600 K": [0.00082, 0.0082, 0.082, 0.77], "900 K": [0.00056, 0.0056, 0.056, 0.52]}, "conductivity_over_relaxation_time_by_axis_1e18_per_ohm_m_s": {"best conducting": {"300 K": [0.0029, 0.029, 0.29, 2.8], "600 K": [0.0018, 0.018, 0.18, 1.7], "900 K": [0.0012, 0.012, 0.12, 1.2]}, "second": {"300 K": [0.00077, 0.0077, 0.076, 0.66], "600 K": [0.00038, 0.0038, 0.037, 0.34], "900 K": [0.00024, 0.0024, 0.024, 0.22]}, "third": {"300 K": [0.00035, 0.0035, 0.035, 0.35], "600 K": [0.00026, 0.0026, 0.026, 0.25], "900 K": [0.0002, 0.002, 0.019, 0.19]}}, "fermi_level_below_the_valence_band_top_eV": {"300 K": [-0.2, -0.14, -0.08, -0.02], "600 K": [-0.44, -0.32, -0.2, -0.08], "900 K": [-0.68, -0.51, -0.33, -0.14]}, "conductivity_mass_in_electron_masses": {"300 K": [21, 21, 21, 22], "600 K": [34, 34, 35, 37], "900 K": [50, 50, 51, 54]}, "seebeck_mass_in_electron_masses": {"300 K": [11, 11, 11, 10], "600 K": [6.2, 6.2, 6.1, 5.6], "900 K": [4.3, 4.3, 4.3, 3.9]}, "highest_power_factor_over_relaxation_time_1e10_W_per_m_K2_s": {"300 K": 5.3, "600 K": 3.6, "900 K": 2.6}, "doping_at_that_power_factor_per_cm3": {"300 K": 1e+21, "600 K": 1e+21, "900 K": 1e+21}, "seebeck_coefficient_at_that_power_factor_microvolt_per_K": {"300 K": 205, "600 K": 217, "900 K": 224}, "gap_of_these_bands_eV": 3.22}, "structure": {"cell": {"a": 8.053, "b": 5.039, "c": 7.517, "beta": 100.28}, "sites": [["Cu", "2a", 0, 0, 0], ["Al", "2c", 0, 0, 0.5], ["S", "4i", 0.3196, 0, 0.2966], ["O", "4i", 0.2119, 0, 0.4353], ["O", "4i", 0.2252, 0, 0.1123], ["O", "8j", 0.0706, 0.262, 0.6786]], "relaxed_in": "r²SCAN", "starting_structure": "a calculated one, made by putting other elements into a structure from the Materials Project or the Crystallography Open Database and relaxing it with the learned potential PET-OMat"}, "ground_state": {"method": "r²SCAN", "program": "our DFT code", "energy_above_hull_meV_per_atom": 44, "magnetic_order": "none"}, "repeats": [{"of": "Boltzmann transport at a constant relaxation time", "report": ["It rests on VASP's bands in r²SCAN, with spin–orbit coupling. Only the bands were repeated. Any amount by which they were moved apart is set by the first code's gaps, and is unchecked. The interpolation, the sums and what is assumed of the scattering are the same for both codes.", "The bands then have a gap of 3.22 eV.", "At the same dopings, the Seebeck coefficients in μV/K are 804, 606, 407 and 205 at 300 K; 818, 620, 421 and 217 at 600 K; 825, 627, 428 and 225 at 900 K.", "The doped conductivities over the relaxation time, in 10¹⁸/(Ω m s), are 0.0013, 0.013, 0.13 and 1.2 at 300 K; 0.0008, 0.008, 0.079 and 0.75 at 600 K; 0.00054, 0.0054, 0.054 and 0.5 at 900 K."], "run_times": {"this_calculation": ["BoltzTraP2, band interpolation and Boltzmann transport (12 atoms, 6 bands, 152 irreducible k-points): 7 s on 4 vCPUs (AMD EPYC).", "BoltzTraP2, band interpolation and search for valleys (12 atoms, 6 bands, 152 irreducible k-points): 4 s on 4 vCPUs (AMD EPYC)."]}}], "notes_on_the_results": {"notes": ["The holes are so heavy that they may hop rather than move in bands, which the calculation assumes.", "The bands have a gap of 3.22 eV, against a gap of 3.25 eV without spin–orbit coupling.", "Within 0.3 eV of their top, the valence bands have maxima at the zone-boundary point k = (0.5, 0.5, −0.5) (one valley) and at Γ (one valley, 0.28 eV lower). Here k is in the reciprocal axes of the conventional cell. Valleys with a barrier of under 15 meV between them count as one.", "The highest power factor is sought among the dopings of 10¹⁷ to 10²¹ per cm³ that give the coefficient the carriers' own sign, and leave the Fermi level within 0.5 eV of the gap. At 300, 600 and 900 K it is still rising at one of those limits."]}, "run_times": {"this_property": ["Our DFT code, r²SCAN+SOC single point with band energies, 3 runs (12 atoms, 64 k-points): from 11 s (bands at 26 k-points) to 22 s (bands at 78 k-points) on 16 vCPUs (Intel Xeon), summing to 51 s.", "BoltzTraP2, band interpolation and Boltzmann transport (12 atoms, 6 bands, 152 irreducible k-points): 5 s on 4 vCPUs (AMD EPYC).", "BoltzTraP2, band interpolation and search for valleys (12 atoms, 6 bands, 152 irreducible k-points): 3 s on 4 vCPUs (AMD EPYC).", "Together these used 14 vCPU-minutes."]}}